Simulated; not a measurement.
{"title": "On HfF₄(100) with one added HfF₄ unit, SiCl₂(CH₃)₂ hands one Cl to one Hf atom, and leaves with one of the surface's halogen atoms", "sort": "barrier of a ligand exchange", "process": "A model of a step in thermal atomic layer etching. Materials and reagents are varied systematically, so this pair needn't be a known or workable etch.", "equation": "F* + SiCl₂(CH₃)₂ → Cl* + SiFCl(CH₃)₂", "notation": "A star marks what is bound to the surface. Each gas is the one written molecule, though some would condense or form dimers, as those of Al and Ga do strongly.", "surface": "HfF₄(100) with one added HfF₄ unit. The reacting atom is the added Hf. It starts with 6 F as neighbours, of which 2 F are terminal. Only paths that hand the ligand to that atom were searched. A deeper search found a form 0.09 eV lower in r²SCAN+rVV10, from which no path was sought.", "series": [{"series": "On fluorides and fluorinated surfaces, SiCl₂(CH₃)₂ hands one Cl to a metal atom, and leaves with one of the surface's halogen atoms", "what_changes": "the surface", "here": "HfF₄(100) with one added HfF₄ unit"}, {"series": "On surfaces of HfF₄, SiCl₂(CH₃)₂ hands one Cl to a metal atom, and leaves with one of the surface's halogen atoms", "what_changes": "the face or the site", "here": "HfF₄(100) with one added HfF₄ unit"}, {"series": "On HfF₄(100) with one added HfF₄ unit, a reagent hands one Cl to one Hf atom, and leaves with one of the surface's halogen atoms", "what_changes": "the reagent", "here": "SiCl₂(CH₃)₂"}, {"series": "On HfF₄(100) with one added HfF₄ unit, a compound of Si hands one Cl to one Hf atom, and leaves with one of the surface's halogen atoms", "what_changes": "the ligands that stay", "here": "SiCl₂(CH₃)₂"}], "method": {"slab": "The slab was cut from the crystal, at r²SCAN+rVV10's lattice, as a stoichiometric and nonpolar one whose ending the learned potential PET-MAD chose. Both its sides were relaxed in r²SCAN+rVV10 before its lowest atoms were held. One formula unit was then put on top, in the lowest place that the potential found, as a model of a rough surface. A search with that potential then led to a lower form of its top, which DFT confirmed and relaxed. For this record DFT relaxed all but the 54 held atoms of the slab's 165 (Hf₃₃F₁₃₂), in a periodic cell of 12.51 by 12.51 Å at 104° (1.52 nm²) that is 32.5 Å high.", "dft": "Plane-wave PAW DFT, with a cutoff of 570 eV (around which the plane waves fade out), the Γ point alone, Gaussian smearing of 0.02 eV and a dipole correction. Each gas is one molecule in a box, at the same cutoff. Structures were converged on r²SCAN+rVV10's own forces, to 0.03 eV/Å unless a doubt says otherwise, by our optimiser, in which a learned potential only chooses the next point. Each energy is then a single point with a search for lower electronic states, magnetic ones included. The values in HSE06-D3(BJ), rev-vdW-DF2, RPBE and ωB97M-V are such single points on r²SCAN+rVV10's structures, and not those methods' own minima or saddles. RPBE has no dispersion term, so can put a state that dispersion binds, as it does a large adsorbed molecule, far too high.", "search": "Paths were searched with the potential PET-MAD (PET-MAD-S 1.6, learned from r²SCAN without spin), with D3(BJ) added. From 28 choices of reacting atoms it relaxed 280 poses with the bonds half made, tried to climb from 52 of them to saddles, and drove the bonds from 20 other starts, and found 30 paths, repeats included. The choices were of these sorts: Si goes to a terminal F of the same Hf atom; Si goes to a terminal F that isn't bonded to that Hf atom; Si goes to a bridging F of the same Hf atom; Si goes to a bridging F that isn't bonded to that Hf atom. 6 of the lowest paths were then tried in the DFT run that gave the path that was first chosen. Each saddle has a negative curvature in DFT, and was followed down on both sides. A lower path, or another reaction altogether, may exist. Any barrier between the gas and the path's start wasn't searched for in DFT. Where a path's products lie above its saddle, it was ranked mostly by their energy in the potential. The potential also searched for deeper bound states, from about 30 starts in which the ligand had already passed. DFT relaxed the adsorbed complex from a given start, which came from this gas on another form of this face. DFT relaxed the surface after the step from a given start, which was a minimum of the path that was first chosen. DFT relaxed the deeper bound state itself from a given start, which came from this gas on another form of this face.", "zero_point_terms": "They are harmonic, from the vibrations of 18 atoms at and around the reacting bonds, with all the others held.", "warnings": "The optimiser's points go through the program's interface for dynamics, which can warn of a trajectory's energy whenever the search jumps to an unrelated structure. A real change of electronic state at a given structure shows against its single point, and is then listed as a doubt."}, "known_errors": ["This sort missed our check against the temperatures at which chlorosilanes begin to exchange Cl for F on fluoride powders, which tests only an order. Over 14 cases, the path's highest point over the free reagent in r²SCAN+rVV10 put 16 of 22 like pairs (73%) in the measured order, where the mark was 75% and chance gives 50%. No other reagent or sort of surface was tested. Si(CH₃)₄, which doesn't react, lay above SiCl₄ on 5 of the 5 fluorides that have both values, where the mark was 5 of 6. No single step's measured barrier was found.", "A search with twice the effort and another seed led DFT to a highest saddle or a product over 0.1 eV lower in 8 of 28 repeated cases (by up to 1.19 eV), and to another sort of outcome in 3. On bare oxides alone, it found a lower one in 4 of 7. A finer k-mesh changed 14 cases' energies by 0.003 eV on average (0.4% of their mean size), and by at most 0.01.", "Molecules and crystals passed our check of the changes between like cases, against measured or tabulated enthalpies, which include the vibrations that these energies lack. r²SCAN+rVV10's mean errors, with their shares of the enthalpies' mean size, were 0.17 eV (5%) for 19 sublimations of halides, 0.10 eV (9%) for 13 gaseous dimers and adducts, 0.31 eV (33%) for 9 gas reactions that each exchange two to four F for Cl (half of it from InF₃ alone) and 0.33 eV (35%) for 4 reactions that form gaseous acetylacetonates. In the first two groups its values mostly lie above the enthalpies. On r²SCAN+rVV10's structures the four shares were 4, 8, 50 and 52% in HSE06-D3(BJ); 11, 10, 39 and 46% in rev-vdW-DF2; 43, 42, 41 and 53% in RPBE; 4, 5, 35 and 24% in ωB97M-V.", "Energies are electronic ones, extrapolated to no smearing, with no zero-point, thermal or entropy terms and no spin–orbit coupling. They hold for this slab and coverage, and the slab's size wasn't varied for this case."], "doubts": ["Some of these results are doubtful; see the notes after them."], "reacting_bonds": {"site_and_mechanism": "Si goes to a terminal F of the same Hf atom", "bonds_to_form": ["Cl167–Hf161", "Si166–F165"], "bonds_to_break": ["Si166–Cl167"], "bonds_free_to_break_or_stay": ["F165–Hf161"]}, "outcome": "One saddle was found on the path. Off this path, a larger rise is the leaving molecule's desorption (with any later settling of the surface), after the exchange, from the most strongly bound state that was found. ", "values": [{"quantity": "barrier", "definition": "The energy of the saddle less that of the adsorbed complex. The path itself starts 0.28 eV above the latter, and no barrier between those two was calculated.", "eV": {"r²SCAN+rVV10": 0.87, "HSE06-D3(BJ)": 0.87, "rev-vdW-DF2": 0.76, "RPBE": 0.45, "ωB97M-V": 0.88}, "agreement": "The slab's 4 methods with dispersion span 0.12 eV, or 14% of r²SCAN+rVV10's value.", "zero_point_term_to_add_eV": {"r²SCAN+rVV10": 0.01}}, {"quantity": "saddle's energy from the gas", "definition": "The energy of the saddle less that of the reactants apart. It's negative where the saddle lies below the gas's level.", "eV": {"r²SCAN+rVV10": -0.11, "HSE06-D3(BJ)": -0.06, "rev-vdW-DF2": 0.04, "RPBE": 0.86, "ωB97M-V": -0.12}, "agreement": "The slab's 4 methods with dispersion disagree on the sign, and span 0.16 eV, or 145% of r²SCAN+rVV10's value. RPBE, without dispersion, has the opposite sign to r²SCAN+rVV10.", "zero_point_term_to_add_eV": {"r²SCAN+rVV10": 0.03}}, {"quantity": "reverse barrier", "definition": "The energy of the saddle less that of the path's end.", "eV": {"r²SCAN+rVV10": 0.86, "HSE06-D3(BJ)": 0.89, "rev-vdW-DF2": 0.76, "RPBE": 0.76, "ωB97M-V": 0.85}, "agreement": "The slab's 4 methods with dispersion span 0.13 eV, or 15% of r²SCAN+rVV10's value.", "zero_point_term_to_add_eV": {"r²SCAN+rVV10": -0.01}}, {"quantity": "largest rise", "definition": "Each method's own largest rise from one state to a later one, between the reactants and the products, among the path's states that it calculated. In r²SCAN+rVV10 it's from the adsorbed complex to the saddle.", "eV": {"r²SCAN+rVV10": 0.87, "HSE06-D3(BJ)": 0.87, "rev-vdW-DF2": 0.76, "RPBE": 0.86, "ωB97M-V": 0.88}, "agreement": "The slab's 4 methods with dispersion span 0.12 eV, or 14% of r²SCAN+rVV10's value.", "zero_point_term_to_add_eV": {"r²SCAN+rVV10": 0.01}}, {"quantity": "adsorption energy", "definition": "The energy of the adsorbed complex less that of the reactants apart. It's negative where the gas binds, before it reacts. The whole face wasn't searched.", "eV": {"r²SCAN+rVV10": -0.98, "HSE06-D3(BJ)": -0.93, "rev-vdW-DF2": -0.72, "RPBE": 0.41, "ωB97M-V": -1.0}, "agreement": "The slab's 4 methods with dispersion agree on the sign, and span 0.28 eV, or 29% of r²SCAN+rVV10's value. RPBE, without dispersion, has the opposite sign to r²SCAN+rVV10.", "zero_point_term_to_add_eV": {"r²SCAN+rVV10": 0.03}}, {"quantity": "reaction energy", "definition": "The energy of the products apart less that of the reactants apart. It's negative where the step releases energy. The surface after is the lowest of 2 relaxed forms.", "eV": {"r²SCAN+rVV10": -0.21, "HSE06-D3(BJ)": -0.2, "rev-vdW-DF2": -0.15, "RPBE": -0.06, "ωB97M-V": -0.21}, "agreement": "The slab's 4 methods with dispersion agree on the sign, and span 0.06 eV, or 29% of r²SCAN+rVV10's value. RPBE, without dispersion, has the same sign as r²SCAN+rVV10.", "zero_point_term_to_add_eV": {"r²SCAN+rVV10": 0.01}}, {"quantity": "reaction energy before anything leaves", "definition": "The energy of the path's end less that of the reactants apart.", "eV": {"r²SCAN+rVV10": -0.97, "HSE06-D3(BJ)": -0.95, "rev-vdW-DF2": -0.72, "RPBE": 0.09, "ωB97M-V": -0.97}, "agreement": "The slab's 4 methods with dispersion agree on the sign, and span 0.25 eV, or 26% of r²SCAN+rVV10's value. RPBE, without dispersion, has the opposite sign to r²SCAN+rVV10.", "zero_point_term_to_add_eV": {"r²SCAN+rVV10": 0.04}}, {"quantity": "desorption energy of what leaves", "definition": "The energy of the products apart less that of the path's end. It includes the surface's relaxation afterwards, and no barrier to it was searched for.", "eV": {"r²SCAN+rVV10": 0.76, "HSE06-D3(BJ)": 0.75, "rev-vdW-DF2": 0.57, "RPBE": -0.16, "ωB97M-V": 0.76}, "agreement": "The slab's 4 methods with dispersion agree on the sign, and span 0.19 eV, or 25% of r²SCAN+rVV10's value. RPBE, without dispersion, has the opposite sign to r²SCAN+rVV10.", "zero_point_term_to_add_eV": {"r²SCAN+rVV10": -0.04}}, {"quantity": "reaction energy once the surface has settled", "definition": "The same equation's energy, with the surface after in the lowest form that was found for the ligand on that atom. It was relaxed by DFT, at a cutoff of 570 eV throughout, and no path to it was calculated. This record's doubts don't cover that form. It counts from the lower form of the starting surface, and not from the path's own. Any moves count from a rebuilt surface, 0.09 eV below the prepared one in r²SCAN+rVV10, in which the Hf atom has 6 F as neighbours. r²SCAN+rVV10 chose those forms, and in rev-vdW-DF2, RPBE and HSE06-D3(BJ) the path's own starting surface is lower, and in rev-vdW-DF2 and RPBE the path's own product is lower.", "eV": {"r²SCAN+rVV10": -0.25, "rev-vdW-DF2": -0.18, "RPBE": -0.12, "HSE06-D3(BJ)": -0.23, "ωB97M-V": -0.23}, "agreement": "The slab's 4 methods with dispersion agree on the sign, and span 0.07 eV, or 28% of r²SCAN+rVV10's value. RPBE, without dispersion, has the same sign as r²SCAN+rVV10."}, {"quantity": "energy of the deepest bound state that was found", "definition": "From the reactants apart. DFT relaxed it from a given start. The way into it wasn't calculated. In it the exchange is done, and the molecule that is to leave is still adsorbed. It has the bonds Hf30–F165 2.24, Hf161–Cl167 2.32, F165–Si166 1.70, Si166–Cl168 2.04, Si166–C169 1.83 and Si166–C173 1.83 Å.", "eV": {"r²SCAN+rVV10": -1.39, "HSE06-D3(BJ)": -1.3, "rev-vdW-DF2": -1.04, "RPBE": 0.08, "ωB97M-V": -1.4}, "agreement": "The slab's 4 methods with dispersion agree on the sign, and span 0.36 eV, or 26% of r²SCAN+rVV10's value. RPBE, without dispersion, has the opposite sign to r²SCAN+rVV10."}, {"quantity": "rise from that state", "definition": "The energy of the leaving gas and the surface after the step, less that state's. It is the leaving molecule's desorption (with any later settling of the surface), after the exchange, from the most strongly bound state that was found. It matters only if the molecule reaches that state. The other values count from the path's own states.", "eV": {"r²SCAN+rVV10": 1.18, "HSE06-D3(BJ)": 1.1, "rev-vdW-DF2": 0.89, "RPBE": -0.14, "ωB97M-V": 1.19}, "agreement": "The slab's 4 methods with dispersion span 0.30 eV, or 25% of r²SCAN+rVV10's value. RPBE, without dispersion, has the opposite sign to r²SCAN+rVV10."}], "rate_constants": {"about": "log₁₀ of rates in s⁻¹ over one saddle at one site, by harmonic transition-state theory. Each takes its method's energies, and r²SCAN+rVV10's quantum vibrations of the atoms that the zero-point terms cover, with those under 50 cm⁻¹ raised to that. The spread is that of the methods with dispersion. It isn't the whole error, since tunnelling, other paths, anharmonic motion and the other atoms' entropy are left out. None is given where a barrier is too low for the theory, or from a molecule that the method binds by under 3kT. They haven't been checked against measurements, and aren't rates of growth or etching.", "tables": [{"of": "From the gas over the saddle. It's for a free site and an ideal gas at 1 Torr, and holds while adsorbed molecules mostly desorb again. None is given where they would mostly fill the site.", "rates": [{"celsius": 150, "log10_per_second": {"r²SCAN+rVV10": 0.1, "HSE06-D3(BJ)": -0.5, "rev-vdW-DF2": -1.7, "RPBE": -11.5, "ωB97M-V": 0.2}, "spread_in_decades": 1.9}, {"celsius": 250, "log10_per_second": {"r²SCAN+rVV10": 0.0, "HSE06-D3(BJ)": -0.5, "rev-vdW-DF2": -1.4, "RPBE": -9.3, "ωB97M-V": 0.1}, "spread_in_decades": 1.5}, {"celsius": 350, "log10_per_second": {"r²SCAN+rVV10": 0.0, "HSE06-D3(BJ)": -0.4, "rev-vdW-DF2": -1.2, "RPBE": -7.8, "ωB97M-V": 0.1}, "spread_in_decades": 1.3}]}, {"of": "From the adsorbed complex over the saddle. The molecule can desorb instead, so this doesn't rank gases by how readily they react.", "rates": [{"celsius": 150, "log10_per_second": {"r²SCAN+rVV10": 1.4, "HSE06-D3(BJ)": 1.3, "rev-vdW-DF2": 2.7, "RPBE": null, "ωB97M-V": 1.3}, "spread_in_decades": 1.4}, {"celsius": 250, "log10_per_second": {"r²SCAN+rVV10": 3.4, "HSE06-D3(BJ)": 3.3, "rev-vdW-DF2": 4.4, "RPBE": null, "ωB97M-V": 3.3}, "spread_in_decades": 1.1}, {"celsius": 350, "log10_per_second": {"r²SCAN+rVV10": 4.7, "HSE06-D3(BJ)": 4.7, "rev-vdW-DF2": 5.6, "RPBE": null, "ωB97M-V": 4.7}, "spread_in_decades": 0.9}]}, {"of": "Backwards from the path's end over the saddle. The molecule can desorb instead, so this doesn't rank gases by how readily they react.", "rates": [{"celsius": 150, "log10_per_second": {"r²SCAN+rVV10": 1.9, "HSE06-D3(BJ)": 1.5, "rev-vdW-DF2": 3.1, "RPBE": null, "ωB97M-V": 2.0}, "spread_in_decades": 1.6}, {"celsius": 250, "log10_per_second": {"r²SCAN+rVV10": 3.8, "HSE06-D3(BJ)": 3.5, "rev-vdW-DF2": 4.8, "RPBE": null, "ωB97M-V": 3.9}, "spread_in_decades": 1.3}, {"celsius": 350, "log10_per_second": {"r²SCAN+rVV10": 5.1, "HSE06-D3(BJ)": 4.9, "rev-vdW-DF2": 6.0, "RPBE": null, "ωB97M-V": 5.2}, "spread_in_decades": 1.1}]}]}, "states": {"about": "All of these are r²SCAN+rVV10's, unless a key names another method. An atom's number is its place in the cell, and a bonded neighbour is any atom within about 1.3 times the sum of the covalent radii, which at a saddle can be a mere contact. Energies count from the surface before the step, with any arriving gas far away. An imaginary wavenumber is from DFT's curvature along a direction that the optimiser's model gave, so its size is a lower limit. A slab's gap and edges are those of the whole thin slab at its k-points, surface states and underside included, so they aren't the material's own. Where a molecule has no bound empty level, its LUMO is a state of its box. The dipole is the whole cell's, and is positive where its positive end is on top.", "in_order": [{"state": "the surface before the step", "is": "a minimum", "lengths_Å": {"F165–Hf161": 1.87}, "bonded_neighbours_Å": {"Hf161": "F165 1.87, F162 1.88, F163 2.07, F150 2.08, F164 2.13, F144 2.15", "F165": "Hf161 1.87"}, "bader_charges_e": {"Hf161": 2.89, "F165": -0.67}, "gap_eV": {"r²SCAN+rVV10": 5.66, "HSE06-D3(BJ)": 7.23}, "band_edges_from_the_vacuum_eV": {"r²SCAN+rVV10": {"highest_filled": -10.51, "lowest_empty": -4.85}, "HSE06-D3(BJ)": {"highest_filled": -11.68, "lowest_empty": -4.45}}, "dipole_e_Å": -0.05}, {"state": "the arriving gas", "is": "a molecule of SiC₂H₆Cl₂", "lengths_Å": {"Si166–Cl167": 2.06}, "bonded_neighbours_Å": {"Si166": "C169 1.85, C173 1.85, Cl167 2.06, Cl168 2.06", "Cl167": "Si166 2.06"}, "bader_charges_e": {"Si166": 2.97, "Cl167": -0.79}, "homo_lumo_gap_eV": {"r²SCAN+rVV10": 7.34, "HSE06-D3(BJ)": 7.61}}, {"state": "the adsorbed complex", "is": "a minimum off the path, the lowest that was found with the gas whole, which may lie at another site", "energy_eV": -0.98, "lengths_Å": {"Si166–Cl167": 2.03, "Cl168–Hf30": 2.79, "Cl168–Hf26": 3.74}, "bonded_neighbours_Å": {"Hf26": "F146 1.89, F122 2.04, F120 2.05, F126 2.07, F118 2.07, F125 2.14, F121 2.16", "Hf30": "F148 1.88, F128 2.00, F139 2.04, F117 2.05, F109 2.09, F134 2.13, Cl168 2.79", "Si166": "C169 1.83, C173 1.83, Cl167 2.03, Cl168 2.17", "Cl167": "Si166 2.03", "Cl168": "Si166 2.17, Hf30 2.79"}, "bader_charges_e": {"Hf26": 2.93, "Hf30": 2.9, "Si166": 2.94, "Cl167": -0.77, "Cl168": -0.75, "sum over the atoms from the gas": 0.12}, "gap_eV": {"r²SCAN+rVV10": 4.14, "HSE06-D3(BJ)": 5.19}, "dipole_e_Å": 0.54, "other_bonds_since_the_reactants": "Hf30–Cl168 formed"}, {"state": "the path's start", "is": "a minimum", "energy_eV": -0.7, "lengths_Å": {"Cl167–Hf161": 2.72, "Si166–F165": 3.09, "Si166–Cl167": 2.15, "F165–Hf161": 1.9}}, {"state": "the saddle", "is": "a saddle", "energy_eV": -0.11, "lengths_Å": {"Cl167–Hf161": 2.47, "Si166–F165": 1.89, "Si166–Cl167": 2.52, "F165–Hf161": 2.07}, "angles_deg": {"Si166–Cl167–Hf161": 90, "F165–Hf161–Cl167": 70, "Cl167–Si166–F165": 72, "Hf161–F165–Si166": 126}, "imaginary_wavenumber_per_cm": 115, "bonded_neighbours_Å": {"Hf161": "F162 1.88, F165 2.07, F150 2.07, F163 2.12, F144 2.14, F164 2.21, Cl167 2.47", "F165": "Si166 1.89, Hf161 2.07", "Si166": "C169 1.84, C173 1.85, F165 1.89, Cl168 2.09, Cl167 2.52", "Cl167": "Hf161 2.47, Si166 2.52"}, "bader_charges_e": {"Hf161": 2.86, "F165": -0.82, "Si166": 2.94, "Cl167": -0.64}, "gap_eV": {"r²SCAN+rVV10": 3.21, "HSE06-D3(BJ)": 4.28}, "dipole_e_Å": 0.29}, {"state": "the path's end", "is": "a minimum", "energy_eV": -0.97, "lengths_Å": {"Cl167–Hf161": 2.34, "Si166–F165": 1.68, "Si166–Cl167": 3.73, "F165–Hf161": 2.23}, "bonded_neighbours_Å": {"Hf161": "F162 1.89, F150 2.08, F144 2.11, F163 2.16, F165 2.23, F164 2.24, Cl167 2.34", "F165": "Si166 1.68, Hf161 2.23", "Si166": "F165 1.68, C173 1.83, C169 1.84, Cl168 2.03", "Cl167": "Hf161 2.34"}, "bader_charges_e": {"Hf161": 2.82, "F165": -0.86, "Si166": 3.05, "Cl167": -0.61}, "gap_eV": {"r²SCAN+rVV10": 3.9, "HSE06-D3(BJ)": 4.95}, "dipole_e_Å": 0.65}, {"state": "the surface after the step", "is": "a minimum", "lengths_Å": {"Cl167–Hf161": 2.31}, "bonded_neighbours_Å": {"Hf161": "F162 1.88, F163 2.07, F150 2.08, F164 2.14, F144 2.14, Cl167 2.31", "Cl167": "Hf161 2.31"}, "bader_charges_e": {"Hf161": 2.8, "Cl167": -0.59}, "gap_eV": {"r²SCAN+rVV10": 4.02, "HSE06-D3(BJ)": 5.12}, "band_edges_from_the_vacuum_eV": {"r²SCAN+rVV10": {"highest_filled": -8.86, "lowest_empty": -4.84}, "HSE06-D3(BJ)": {"highest_filled": -9.55, "lowest_empty": -4.43}}, "dipole_e_Å": -0.05}, {"state": "the leaving gas", "is": "a molecule of SiC₂H₆ClF", "lengths_Å": {"Si166–F165": 1.6}, "bonded_neighbours_Å": {"F165": "Si166 1.60", "Si166": "F165 1.60, C169 1.84, C173 1.84, Cl168 2.06"}, "bader_charges_e": {"F165": -0.87, "Si166": 3.08}, "homo_lumo_gap_eV": {"r²SCAN+rVV10": 7.41, "HSE06-D3(BJ)": 7.7}}]}, "structures": {"about": "Positions in Å of the reacting groups and the atoms that hold them, with the vacuum along +z. The minima and saddles are r²SCAN+rVV10's. The slab is periodic in its plane, so two bonded atoms may be printed a cell apart.", "the path's start": "F144 3.43 0.67 18.55; F150 2.19 -2.25 18.26; Hf161 2.95 -1.04 19.76; F162 3.07 0.20 21.17; F163 1.08 -0.14 19.17; F164 4.85 -1.46 18.72; F165 3.76 -2.43 20.78; Si166 1.51 -3.46 22.64; Cl167 0.85 -2.11 21.10; Cl168 -0.24 -3.84 23.63; C169 2.65 -2.51 23.73; H170 2.89 -3.12 24.61; H171 3.57 -2.26 23.21; H172 2.17 -1.59 24.08; C173 2.13 -4.99 21.85; H174 1.38 -5.41 21.18; H175 3.04 -4.79 21.28; H176 2.35 -5.73 22.63", "the saddle": "F144 3.37 0.65 18.49; F150 2.22 -2.21 18.18; Hf161 2.91 -1.03 19.74; F162 3.57 0.10 21.10; F163 1.09 -0.10 19.21; F164 4.82 -1.50 18.74; F165 3.77 -2.65 20.70; Si166 3.04 -3.57 22.18; Cl167 1.24 -2.10 21.21; Cl168 1.42 -4.60 23.00; C169 3.66 -2.40 23.47; H170 3.93 -2.99 24.35; H171 4.53 -1.86 23.13; H172 2.89 -1.69 23.76; C173 4.11 -5.01 21.71; H174 3.70 -5.52 20.84; H175 5.12 -4.69 21.46; H176 4.13 -5.71 22.54", "the path's end": "F144 3.51 0.82 18.80; F150 2.34 -2.57 18.59; Hf161 3.03 -0.99 19.77; F162 4.36 -0.38 20.96; F163 1.38 -0.31 18.55; F164 4.87 -1.66 18.69; F165 3.59 -2.89 20.79; Si166 3.14 -4.03 21.93; Cl167 1.37 -0.80 21.41; Cl168 1.22 -4.49 21.46; C169 3.27 -3.16 23.54; H170 3.03 -3.84 24.35; H171 4.29 -2.80 23.69; H172 2.60 -2.31 23.58; C173 4.26 -5.46 21.68; H174 4.14 -5.88 20.68; H175 5.30 -5.17 21.81; H176 4.03 -6.23 22.41", "the deeper bound state": "Hf30 4.23 6.50 17.88; F144 3.33 0.60 18.29; F150 2.21 -2.21 18.18; Hf161 2.94 -0.97 19.66; F162 3.89 0.17 20.84; F163 1.10 -0.10 19.34; F164 4.77 -1.64 18.78; F165 5.82 5.48 19.09; Si166 6.30 5.22 20.69; Cl167 2.31 -2.48 21.31; Cl168 5.93 7.02 21.57; C169 5.18 3.93 21.34; H170 5.39 3.77 22.40; H171 4.14 4.22 21.25; H172 5.33 2.98 20.83; C173 8.09 4.83 20.58; H174 8.25 3.90 20.04; H175 8.64 5.64 20.10; H176 8.50 4.70 21.59"}, "notes_on_the_results": {"doubts": ["In the adsorbed complex, from which the barrier counts, the gas is bonded to Hf30 and not to the reacting site. It binds there by 0.98 eV in r²SCAN+rVV10, so much of that value may be its release, and not the reaction's own barrier."]}, "run_times": ["search for a molecule's low forms with the learned potential OrbMol-v2, 2 runs (11 atoms): 19 s each on 8 vCPUs (AMD EPYC).", "search for the step's paths with the learned potential PET-MAD and D3(BJ) (176 atoms): 11,165 s on 16 vCPUs (AMD EPYC).", "r²SCAN+rVV10 relaxation, with the learned potential PET-MAD choosing the steps, 23 runs (165 to 176 atoms): 117 to 570 s each on 16 vCPUs (AMD EPYC, AMD EPYC 9755, Intel Xeon, Intel Xeon 6975P-C).", "r²SCAN+rVV10 single point, with a search for lower electronic states, 29 runs (165 to 176 atoms): 160 to 678 s each on 16 vCPUs (AMD EPYC, AMD EPYC 9755, Intel Xeon, Intel Xeon 6975P-C).", "r²SCAN+rVV10 relaxation of a molecule in the DFT code, with the learned potential PET-MAD choosing the steps, 3 runs (11 atoms): 19 to 26 s each on 8 vCPUs (AMD EPYC).", "r²SCAN+rVV10 single point of a molecule in the DFT code, with a search for lower electronic states, 5 runs (11 atoms): 28 to 40 s each on 8 vCPUs (AMD EPYC).", "r²SCAN+rVV10 search for saddles and their ends in the DFT code, with the learned potential PET-MAD choosing the steps (176 atoms): 2,471 s on 16 vCPUs (AMD EPYC).", "rev-vdW-DF2 single point of a molecule in the DFT code, with a search for lower electronic states, 4 runs (11 atoms): 21 to 32 s each on 8 vCPUs (AMD EPYC).", "RPBE single point of a molecule in the DFT code, with a search for lower electronic states, 4 runs (11 atoms): 11 to 16 s each on 8 vCPUs (AMD EPYC).", "HSE06-D3(BJ) single point of a molecule in the DFT code, with a search for lower electronic states, 4 runs (11 atoms): 25 to 34 s each on 8 vCPUs (AMD EPYC).", "ωB97M-V single point of a molecule in the DFT code, with a search for lower electronic states, 2 runs (11 atoms): 68 to 112 s each on 8 vCPUs (AMD EPYC).", "rev-vdW-DF2 single point, with a search for lower electronic states, 4 runs (165 to 176 atoms): 122 to 273 s each on 16 vCPUs (AMD EPYC 9755, Intel Xeon).", "RPBE single point, with a search for lower electronic states, 4 runs (165 to 176 atoms): 95 to 253 s each on 16 vCPUs (AMD EPYC, AMD EPYC 9755).", "HSE06-D3(BJ) single point, with a search for lower electronic states (165 atoms): 23 s on one H200.", "ωB97M-V single point, with a search for lower electronic states (165 atoms): 68 s on one H200.", "rev-vdW-DF2 single points on 4 structures in the DFT code, with a search for lower electronic states (176 atoms): 653 s on 16 vCPUs (AMD EPYC).", "RPBE single points on 4 structures in the DFT code, with a search for lower electronic states (176 atoms): 356 s on 16 vCPUs (AMD EPYC).", "HSE06-D3(BJ) single points on 4 structures in the DFT code, with a search for lower electronic states (176 atoms): 100 s on one H200.", "ωB97M-V single points on 4 structures in the DFT code, with a search for lower electronic states (176 atoms): 322 s on one H200.", "r²SCAN+rVV10 force constants by finite differences in the DFT code, 8 runs (165 to 176 atoms): 709 to 5,183 s each on 16 vCPUs (AMD EPYC, AMD EPYC 9755, Intel Xeon).", "r²SCAN+rVV10 force constants by finite differences in the DFT code, 2 runs (11 atoms): 260 to 350 s each on 8 vCPUs (AMD EPYC).", "search for bound states with the learned potential PET-MAD and D3(BJ), 2 runs (176 atoms): 536 to 794 s each on 16 vCPUs (AMD EPYC 9755, Intel Xeon).", "r²SCAN+rVV10 search for a saddle and its ends in the DFT code, with the learned potential PET-MAD choosing the steps (176 atoms): 2,052 s on 16 vCPUs (AMD EPYC 9755).", "rev-vdW-DF2 single points on 3 structures in the DFT code, with a search for lower electronic states (176 atoms): 723 s on 16 vCPUs (AMD EPYC 9755).", "RPBE single points on 3 structures in the DFT code, with a search for lower electronic states (176 atoms): 690 s on 16 vCPUs (AMD EPYC 9755).", "HSE06-D3(BJ) single points on 3 structures in the DFT code, with a search for lower electronic states (176 atoms): 118 s on one H100.", "ωB97M-V single points on 3 structures in the DFT code, with a search for lower electronic states (176 atoms): 282 s on one H100.", "HSE06-D3(BJ) single point, with a search for lower electronic states, 3 runs (165 to 176 atoms): 26 to 29 s each on one H100.", "ωB97M-V single point, with a search for lower electronic states, 3 runs (165 to 176 atoms): 86 to 94 s each on one H100.", "search for low forms with the learned potential PET-MAD and D3(BJ), 3 runs (160 to 165 atoms): 2,522 to 6,063 s each on 16 vCPUs (AMD EPYC).", "search for low forms with the learned potential PET-MAD and D3(BJ) (165 atoms): 3,298 s on 32 vCPUs (AMD EPYC).", "r²SCAN+rVV10 relaxation of a molecule in the DFT code, with the learned potential OrbMol-v2 choosing the steps, 2 runs (11 atoms): 19 to 20 s each on 16 vCPUs (AMD EPYC).", "a run of the DFT code that needed more memory, 2 runs (11 atoms): 52 to 53 s each on 8 vCPUs (AMD EPYC).", "ωB97M-V single point of a molecule in the DFT code, with a search for lower electronic states, 2 runs (11 atoms): 19 to 21 s each on one H200."]}